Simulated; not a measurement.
{"material": "amorphous Ti₅₄Hf₄₆ oxide", "family": "amorphous high-κ oxides", "design": {"base": "Hf", "second": "Ti", "second_percent": 54, "third": null, "third_percent": 0, "fourth": null, "fourth_percent": 0, "nitrogen": 0}, "nominal_atomic_percent": {"Hf": 15.33, "O": 66.67, "Ti": 18.0}, "method": "One cell of this glass, which learned potentials quenched from the melt and DFT then relaxed. One cell's values scatter about the glass's. Springs kept the hot anions from pairing. So fast a quench leaves more disorder than a real glass has, and the composition may really crystallise or unmix. VASP then calculated the cells in r²SCAN+rVV10 at one k-point, without spin. A cell counts as relaxed if no force is over 0.15 eV/Å. A learned potential proposes how the ions follow a strain or a field, and directions in which it slides are pinned. That can leave one cell's modulus a fifth too high. The moduli are Voigt's averages, an upper bound. Neighbours are counted within 1.32 times the cation's usual distance to its three nearest anions, and their means are over the cations. The mean bond length averages each kind of bond's median. The formation energy is from the elements' crystals and molecules, whose runs had their own cutoff and k-meshes, with no correction. The electrons' responses are plain r²SCAN's. The spectrum is of independent electrons on a finer mesh, with the empty bands raised by HSE06's shift. Tauc's line is fitted where α is 30,000 to 200,000 per cm, and no gap is given where it ends well below the cells' lowest transitions. The index is at 633 nm, from ε∞ in a finite field, with that spectrum's dispersion.", "check_against_measurements": {"summary": "Against measurements on dense films and bulk glasses of oxides and oxynitrides, this method's mean error, and its root-mean-square error in a change, were: density 1% low and 5% (45 cases); Young's modulus 18% low and 21% (29 cases); index 1% high and 3% (34 cases); dielectric constant κ 3% low and 37% (76 cases); Tauc gap 13% low and 23% (31 cases, and 1 with no value). Over amorphous materials of all sorts, they were 1% high and 2% for 50 bond lengths, and 1% high and 13% for 53 coordination numbers. No formation energy or thermal conductivity was compared.", "properties": {"density": {"bar": "met", "least_change_taken_as_resolved": "12%"}, "Young's modulus": {"bar": "missed, with an error in a change of 21% (23% among films), against a bar of 11% and 64% for predicting no change", "least_change_taken_as_resolved": "26%"}, "refractive index": {"bar": "missed, with an error in a change of 4.1% among films, against a bar of 3.5% and 19% for predicting no change", "least_change_taken_as_resolved": "7%"}, "dielectric constant κ": {"bar": "missed, with an error in a change of 37% (45% among films), against a bar of 15% and 90% for predicting no change", "least_change_taken_as_resolved": "57%"}, "Tauc gap": {"bar": "missed, with an error in a change of 23%, against a bar of 9% and 39% for predicting no change", "least_change_taken_as_resolved": "26%"}, "mean bond length": {"bar": "missed, with an error in a change of 2.7% among films, against a bar of 2% and 22% for predicting no change", "least_change_taken_as_resolved": "4%"}, "mean coordination number": {"bar": "missed, with an error in a change of 13% (15% among films), against a bar of 10% and 69% for predicting no change", "least_change_taken_as_resolved": "17%"}}}, "atoms_in_the_cell": {"Hf": 16, "O": 68, "Ti": 18}, "density_g_per_cm3": 6.679, "youngs_modulus_gpa": 134.118, "mean_coordination": 6.147, "mean_bond_length_angstrom": 2.031, "formation_energy_ev_per_atom": -3.505, "bulk_modulus_gpa": 100.403, "shear_modulus_gpa": 52.498, "failures": [], "structure_from_the_learned_potential": {"cubic_cell_side_angstrom": 10.629, "positions_angstrom": {"Hf": [[3.432, 0.591, 8.053], [10.554, 0.856, 2.134], [6.578, 4.155, 7.227], [6.011, 1.588, 10.22], [3.191, 0.363, 2.753], [3.386, 8.365, 5.616], [10.339, 7.091, 1.409], [7.448, 6.797, 9.224], [10.269, 5.525, 9.023], [1.109, 6.127, 4.247], [4.697, 9.239, 0.003], [6.038, 0.293, 5.334], [2.811, 2.269, 0.305], [6.7, 10.584, 2.353], [0.975, 0.292, 5.215], [4.974, 5.219, 10.471]], "O": [[0.772, 2.785, 0.769], [2.928, 9.745, 9.714], [7.847, 0.529, 9.294], [0.726, 3.828, 8.472], [5.825, 8.182, 9.274], [4.534, 0.636, 0.837], [0.344, 9.149, 5.966], [3.339, 2.394, 2.264], [2.726, 9.343, 7.221], [8.411, 7.624, 2.238], [10.055, 0.751, 10.6], [8.106, 4.466, 1.575], [9.399, 3.681, 10.127], [3.329, 9.188, 1.773], [2.493, 4.809, 3.594], [7.978, 4.012, 3.958], [6.182, 6.888, 3.941], [0.537, 5.343, 0.257], [0.092, 7.76, 3.384], [2.704, 10.014, 4.548], [1.922, 1.42, 6.728], [5.656, 3.494, 0.58], [0.396, 9.602, 8.607], [5.342, 9.037, 5.688], [10.025, 10.465, 3.94], [6.87, 2.653, 8.616], [7.24, 7.847, 7.32], [8.333, 8.734, 9.375], [5.308, 10.557, 8.91], [4.695, 4.087, 6.691], [7.35, 9.586, 4.006], [7.781, 2.697, 6.267], [9.625, 2.53, 2.653], [4.113, 2.155, 9.353], [7.465, 0.009, 6.838], [1.975, 6.911, 6.218], [3.392, 5.304, 8.867], [5.416, 3.708, 3.321], [10.57, 8.982, 0.545], [1.822, 6.968, 1.466], [3.836, 7.158, 0.054], [10.261, 5.363, 5.454], [1.771, 0.476, 1.161], [4.58, 6.714, 6.305], [4.707, 5.875, 2.017], [2.055, 4.224, 6.258], [6.734, 10.057, 0.377], [10.049, 7.081, 7.562], [10.49, 5.318, 2.651], [9.131, 6.557, 10.358], [8.771, 10.252, 1.905], [1.432, 1.207, 3.482], [8.475, 5.254, 8.005], [6.037, 5.351, 8.761], [7.111, 1.719, 1.371], [7.155, 5.606, 5.954], [6.587, 6.352, 0.401], [1.312, 6.911, 9.067], [1.694, 1.329, 9.367], [5.061, 0.339, 3.538], [2.904, 7.384, 3.861], [3.116, 4.38, 0.593], [5.636, 8.486, 1.881], [4.67, 0.99, 6.521], [9.914, 1.801, 7.938], [8.595, 7.674, 5.127], [10.459, 2.269, 5.403], [7.318, 1.501, 3.906]], "Ti": [[9.905, 4.039, 1.461], [8.729, 10.013, 0.028], [3.477, 7.422, 2.13], [6.905, 9.482, 8.374], [0.902, 2.948, 6.761], [3.412, 5.279, 7.02], [9.04, 8.8, 3.763], [6.271, 7.284, 5.687], [2.247, 6.099, 10.358], [6.617, 7.004, 2.189], [3.816, 4.184, 2.589], [1.178, 10.131, 10.139], [8.149, 1.547, 7.726], [10.578, 2.426, 9.652], [8.701, 2.587, 4.521], [8.96, 6.279, 6.256], [6.931, 3.31, 2.393], [0.905, 8.305, 7.425]]}}, "structure_relaxed_by_dft": {"cubic_cell_side_angstrom": 10.611, "positions_angstrom": {"Hf": [[3.414, 0.7, 8.007], [0.016, 0.901, 2.122], [6.577, 4.096, 7.31], [5.994, 1.567, 10.257], [3.227, 0.369, 2.72], [3.274, 8.397, 5.592], [10.28, 7.088, 1.473], [7.44, 6.787, 9.235], [10.255, 5.47, 9.013], [1.159, 5.997, 4.315], [4.656, 9.243, 0.022], [6.032, 0.255, 5.318], [2.835, 2.266, 0.291], [6.829, 10.453, 2.417], [1.055, 0.343, 5.279], [4.954, 5.244, 10.483]], "O": [[0.799, 2.718, 0.77], [2.915, 9.67, 9.555], [7.838, 0.525, 9.324], [0.701, 3.795, 8.242], [5.794, 8.162, 9.334], [4.382, 0.674, 0.724], [10.399, 9.29, 5.915], [3.399, 2.379, 2.238], [2.318, 9.684, 6.906], [8.445, 7.628, 2.295], [10.124, 0.73, 10.536], [8.176, 4.418, 1.493], [9.493, 3.643, 10.035], [3.41, 9.132, 1.784], [2.473, 4.745, 3.484], [7.966, 4.012, 3.939], [6.175, 6.865, 3.958], [0.596, 5.281, 0.232], [0.106, 7.689, 3.519], [2.63, 9.914, 4.399], [2.013, 1.749, 6.631], [5.674, 3.511, 0.602], [0.283, 9.542, 8.629], [5.26, 9.0, 5.634], [10.167, 10.48, 3.871], [6.861, 2.608, 8.658], [7.136, 7.889, 7.361], [8.273, 8.698, 9.452], [5.267, 10.555, 8.874], [4.691, 3.951, 6.748], [7.522, 9.502, 4.121], [7.848, 2.751, 6.319], [9.624, 2.538, 2.654], [4.118, 2.212, 9.293], [7.384, 10.607, 6.874], [1.651, 7.22, 6.103], [3.374, 5.302, 8.911], [5.448, 3.702, 3.338], [10.586, 8.947, 0.58], [1.786, 6.982, 1.468], [3.831, 7.155, 0.088], [10.29, 5.041, 5.516], [1.804, 0.415, 1.147], [4.47, 6.737, 6.341], [4.704, 5.873, 2.028], [2.139, 4.625, 6.047], [6.647, 10.123, 0.386], [9.906, 6.989, 7.501], [10.508, 5.304, 2.649], [9.152, 6.522, 10.349], [8.809, 10.365, 1.834], [1.516, 1.281, 3.521], [8.421, 5.18, 8.031], [5.985, 5.377, 8.754], [7.011, 1.69, 1.476], [7.029, 5.56, 6.006], [6.605, 6.346, 0.433], [1.269, 6.888, 8.998], [1.728, 1.311, 9.313], [5.119, 0.275, 3.479], [2.932, 7.277, 3.91], [3.138, 4.364, 0.604], [5.768, 8.518, 1.911], [4.651, 0.993, 6.457], [9.874, 1.605, 7.966], [8.526, 7.425, 5.222], [10.455, 2.23, 5.391], [7.375, 1.413, 4.027]], "Ti": [[9.976, 4.005, 1.43], [8.757, 10.036, 0.019], [3.442, 7.354, 2.145], [6.844, 9.467, 8.437], [0.98, 3.251, 6.477], [3.579, 5.265, 7.065], [9.287, 8.802, 4.182], [6.305, 7.31, 5.665], [2.219, 6.12, 10.31], [6.698, 7.024, 2.205], [3.862, 4.153, 2.562], [1.188, 10.047, 10.109], [8.117, 1.503, 7.718], [0.009, 2.337, 9.508], [8.704, 2.586, 4.521], [8.901, 5.984, 6.226], [6.937, 3.34, 2.343], [0.587, 8.353, 7.283]]}}, "run_times": ["melt and quench on the learned potential PET-MAD-S 1.6 (with VASP's single points, to correct its pressure), 6 runs (99 to 102 atoms): 3,297 to 8,407 s each on 4 vCPUs (AMD EPYC, Intel Xeon).", "r²SCAN+rVV10 relaxation in VASP, 6 runs (99 to 102 atoms): 673 to 5,756 s each on 16 vCPUs (AMD EPYC, Intel Xeon).", "r²SCAN response to a field in VASP, 4 runs (99 to 102 atoms): 884 to 3,103 s each on 16 vCPUs (AMD EPYC, Intel Xeon).", "r²SCAN+rVV10 force constants in VASP, 4 runs (99 to 102 atoms): 739 to 3,697 s each on 16 vCPUs (AMD EPYC, Intel Xeon).", "r²SCAN+rVV10 elastic constants in VASP, 6 runs (99 to 102 atoms): 1,170 to 3,467 s each on 16 vCPUs (AMD EPYC, Intel Xeon).", "HSE06 levels in VASP, 4 runs (99 to 102 atoms): 191 to 273 s each on 16 vCPUs (AMD EPYC, Intel Xeon).", "r²SCAN optical spectrum in VASP, 4 runs (99 to 102 atoms): 510 to 1,202 s each on 16 vCPUs (AMD EPYC, Intel Xeon)."]}